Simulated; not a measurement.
{"formula": "Eu2NiPdGa4", "space_group": "Amm2", "property": "Bader charges", "method": {"name": "r²SCAN, with Bader's analysis of the density", "program": "our DFT code", "known_error": "In our tests on over 100 crystals, our DFT code's and VASP's mean charges of an element differed by 0.01 e in the median, and by about 0.3 e at most, in perchlorates, where our DFT code's match a calculation with all the electrons."}, "notes": ["Sites are numbered by element in the order of the structure's list, and are given only where an element's atoms differ by 0.05 e or more.", "A Bader charge is not an oxidation state: in a salt it's usually smaller, and in an alloy it also counts how the atoms share the space.", "Our own script averages the atoms' charges, and gives any maximum of the density on a bond between two like atoms of a non-metal or metalloid to those atoms.", "Electrons between the atoms, as in an electride, count as an atom's unless the density has a maximum there.", "The remaining notes are on the crystal's structure and ground state.", "r²SCAN puts Eu's filled 4f levels too high, which narrows the gap of a compound of divalent Eu or closes it, and its volume can be 5% too small.", "r²SCAN can choose the wrong magnetic order in a metal."], "values": {"mean_charges_e": {"Eu": 1.28, "Ni": -0.74, "Pd": -1.07, "Ga": -0.19}, "charges_of_unlike_sites_e": {"Ga1": -0.23, "Ga2": -0.15}, "mean_basin_volumes_Å3": {"Eu": 20.5, "Ni": 16.2, "Pd": 21.4, "Ga": 19.8}}, "structure": {"cell": {"a": 7.105, "b": 4.103, "c": 10.828}, "sites": [["Eu", "2a", 0, 0, 0], ["Eu", "2b", 0.5, 0, 0.1077], ["Ni", "2a", 0, 0, 0.2696], ["Pd", "2b", 0.5, 0, 0.8339], ["Ga", "4c", 0.1822, 0, 0.7172], ["Ga", "4c", 0.292, 0, 0.3844]], "relaxed_in": "r²SCAN", "starting_structure": "a calculated one from the Open Quantum Materials Database"}, "ground_state": {"method": "r²SCAN", "program": "our DFT code", "energy_above_hull_meV_per_atom": 34, "magnetic_order": "ferromagnetic"}, "run_times": {"this_property": ["Our DFT code, r²SCAN single point with Bader charges (8 atoms, 640 k-points, spin-polarised): 2.4 min on 16 vCPUs (Intel Xeon)."]}}